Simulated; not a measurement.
{"formula": "SrGa2Br8", "space_group": "C2/m", "property": "band gap", "method": {"name": "HSE06, without phonons or spin–orbit coupling, but for the values that name the coupling", "program": "dft"}, "notes": ["The change that spin–orbit coupling makes to the gap is from HSE06 made self-consistent with it."], "caution": "The crystal's structure or ground state is in some doubt; see the notes after the results.", "structure": {"cell": {"a": 13.382, "b": 7.913, "c": 7.21, "beta": 103.98}, "sites": [["Sr", "2a", 0, 0, 0], ["Ga", "4i", 0.2009, 0, 0.6791], ["Br", "4i", 0.1808, 0, 0.3445], ["Br", "4i", 0.3773, 0, 0.7965], ["Br", "8j", 0.1152, 0.2326, 0.7723]], "relaxed_in": "r²SCAN+rVV10", "starting_structure": "a calculated one from the Open Quantum Materials Database"}, "values": {"band_gap_eV": 4.3, "gap_type": "direct", "valence_top_at": "Γ", "conduction_bottom_at": "Γ", "least_direct_gap_eV": 4.3, "band_gap_with_spin_orbit_eV": 4.17, "least_direct_gap_with_spin_orbit_eV": 4.17}, "ground_state": {"method": "r²SCAN+rVV10", "program": "dft", "energy_above_hull_meV_per_atom": 35, "band_gap_eV": 3.56, "magnetic_order": "none"}, "notes_on_the_results": {"notes": ["The remaining notes are on the crystal's structure and ground state.", "The crystal's relaxation moved far from the starting structure.", "The crystal lies 35 meV per atom above another structure of this formula, one built by analogy with a form of SrAl₂Cl₈, in space group P2/c."], "on_the_method": {"known_error": "In our tests on ten ionic halides to which it gave 4 to 6 eV, HSE06 was 1.1 to 2.6 eV narrower than the measured band gap."}}, "run_times": {"this_property": ["HSE06 single point with band energies, 2 runs (11 atoms): 8 s (15 k-points, bands at 6 k-points) and 25 s (18 k-points, bands at 5 k-points) on 16 vCPUs.", "r²SCAN+SOC single point with band energies (11 atoms, 24 k-points, with a search for the band edges over many further k-points): 10 s on 16 vCPUs (Intel Xeon).", "HSE06+SOC single point (11 atoms, 15 k-points): 60 s on 16 vCPUs (Intel Xeon).", "r²SCAN single point, 2 runs (11 atoms): 5 s (30 k-points) and 11 s (5×5×5 k-mesh) on 4 vCPUs (AMD EPYC).", "r²SCAN single point with band energies (11 atoms, 30 k-points, bands at 62 k-points): 12 s on 16 vCPUs (Intel Xeon).", "r²SCAN single point with band energies, 2 runs (11 atoms, 30 k-points): 5 s (bands at 5 k-points) and 8 s (bands at 15 k-points) on 4 vCPUs (AMD EPYC).", "Together these used 33 vCPU-minutes."]}}